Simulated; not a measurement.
{"series": "interstitial H in a stack of SiO₂ on strained Si₀.₅Ge₀.₅(001), by its depth at interface 2, strained Si₀.₅Ge₀.₅(001) under SiO₂", "what_changes": "its depth, and with it the local bonds and strain, and the potential of any built-in field, which in a glass is an accident of this small cell", "about": "These values are gathered from the members' own records, and the series may have further members that aren't given here. A pair of members is compared in the methods that have both. The methods disagree on it if two put it in opposite orders, each by more than any stated margin, and it's otherwise too close to tell if one is within that margin. Signs are counted likewise. A percentage is null where the mean size is within the margin. Agreement between methods doesn't show that they're right.", "quantities": [{"quantity": "the formation energy of charge 0, in eV, with atoms exchanged with their elements", "methods_and_checks": ["Plane-wave PAW DFT, with waves that fade out about a cutoff of 510 eV and end at 561, the one k-point (¼, ¼, ¼) and 0.01 eV of Gaussian smearing. The meta-GGA r²SCAN and the screened hybrid HSE06 each relaxed all the atoms, at a fixed lattice. Each cell is a periodic stack of 200 to 350 atoms or so, and a charge's images are corrected for in a model of layered dielectrics. Each charge has the lowest form that a search found near that site with the charge kept at the defect. Where a level lies outside the stack's gap, one of its charges is only metastable, and may lie several eV over a form that gives its carrier to the bands. A layer's band edges are calculated apart, in the same functional on a k-mesh, and lined up by the potential at its inner atoms. They are the bulk material's, and lack a thin layer's confinement, though a monolayer's are those of the lone sheet. A crystal's have r²SCAN's shift from spin–orbit coupling, which nothing else has, and a glass's lie in the tails of its bands. Against 10 measured levels of dangling bonds at Si and SiC under SiO₂, HSE06 was 0.58 eV off on average (28% of the gap). That failed our check, as it did no better between like cases than predicting no change. On Si its +1/0 levels were on average 0.31 eV too low (28%), and its 0/−1 levels 0.13 eV too high (12%). On SiC those of a C adatom over a second-layer C, which may not be the measured centre, were 2.01 eV too high (62%). Against 46 measured levels of main-group defects in bulk crystals, placed in the middle of such stacks' channels, HSE06 gave a value for 43, and was 0.13 eV off on average (7% of the gap). That missed our marks, but beat predicting no change between like cases. Against 24 measured levels of transition metals placed likewise, HSE06 was 0.18 eV off on average (13% of the gap). That passed our check. Against 9 measured levels in insulators, which are less surely assigned, HSE06 gave a value for 7, and was 0.54 eV off on average (8% of the insulator's calculated gap), mostly too low. That missed our marks, but beat predicting no change between like cases. Against 36 measured valence offsets at insulators, HSE06 was 0.73 eV off on average (36% of their size), mostly too low. That missed our marks, but beat predicting no change between like cases. HSE06's isotropic hyperfine couplings were a median of 22% from 9 measured ones. That missed our marks, but beat predicting no change between like cases. On SiO₂ on strained Si₀.₅Ge₀.₅(001): The disorder of so small a cell leaves a built-in field of about 0.5 V/nm in the film, in HSE06, which shifts its levels with depth."], "members": [{"member": "5.4 Å into the amorphous SiO₂ from interface 1, strained Si₀.₅Ge₀.₅(001) under SiO₂ (started beside O182)", "note": "Its own record counts from the other face of Si₀.₅Ge₀.₅, whose edge differs by +0.06 eV in HSE06.", "HSE06": 2.29, "HISS": 2.28, "r²SCAN": 2.25}, {"member": "2.9 Å into the amorphous SiO₂ from interface 2, strained Si₀.₅Ge₀.₅(001) under SiO₂ (started beside O189)", "note": "In HSE06 these atoms have left their sites in the clean stack, by up to 2.1 Å: in charge 0 and −1, O154. The energies and levels of such a charge include that rearrangement. In charge +1 the atoms ended in different forms in HSE06 and r²SCAN, so part of their difference is one of structure. In HSE06's charge 0 and −1 the defect's rebonding has left Si1 short of a bond, about 5 Å away and 0.9 Å into the Si₀.₅Ge₀.₅ from interface 2, strained Si₀.₅Ge₀.₅(001) under SiO₂. In charge 0 an unpaired electron is centred there. A carrier on such an atom counts as staying at the defect, but the place given doesn't follow it there.", "HSE06": 1.03, "HISS": 0.91, "r²SCAN": 0.94}, {"member": "1.1 Å into the amorphous SiO₂ from interface 2, strained Si₀.₅Ge₀.₅(001) under SiO₂ (started beside Si3)", "note": "In HSE06's charge 0 the defect's rebonding has left Ge11 short of a bond, about 5 Å away and 2.0 Å into the Si₀.₅Ge₀.₅ from interface 2, strained Si₀.₅Ge₀.₅(001) under SiO₂. In charge 0 an unpaired electron is centred there. In HSE06's charge −1 the defect's rebonding has left Ge20 short of a bond, about 4 Å away and 3.2 Å into the Si₀.₅Ge₀.₅ from interface 2, strained Si₀.₅Ge₀.₅(001) under SiO₂. A carrier on such an atom counts as staying at the defect, but the place given and the model of the images don't follow it there. ", "HSE06": 1.17, "HISS": 1.2, "r²SCAN": 1.0}, {"member": "1.1 Å into the amorphous SiO₂ from interface 2, strained Si₀.₅Ge₀.₅(001) under SiO₂ (started beside O205)", "note": "In charge +1 the atoms ended in different forms in HSE06 and r²SCAN, so part of their difference is one of structure. In HSE06's charge 0 the defect's rebonding has left Ge11 short of a bond, about 5 Å away and 2.0 Å into the Si₀.₅Ge₀.₅ from interface 2, strained Si₀.₅Ge₀.₅(001) under SiO₂. In charge 0 an unpaired electron is centred there. A carrier on such an atom counts as staying at the defect, but the place given and the model of the images don't follow it there. ", "HSE06": 1.17, "HISS": 1.2, "r²SCAN": 1.0}, {"member": "0.4 Å into the amorphous SiO₂ from interface 2, strained Si₀.₅Ge₀.₅(001) under SiO₂ (started beside O160)", "note": "In HSE06 these atoms have left their sites in the clean stack, by up to 1.8 Å: in charge +1, O185. The energies and levels of such a charge include that rearrangement. In HSE06's charge 0 the defect's rebonding has left Ge15 short of a bond, about 4 Å away and 2.0 Å into the Si₀.₅Ge₀.₅ from interface 2, strained Si₀.₅Ge₀.₅(001) under SiO₂. In charge 0 an unpaired electron is centred there. A carrier on such an atom counts as staying at the defect, but the place given and the model of the images don't follow it there. ", "HSE06": 1.34, "HISS": 1.38, "r²SCAN": 1.19}, {"member": "4.0 Å into the Si₀.₅Ge₀.₅ from interface 2, strained Si₀.₅Ge₀.₅(001) under SiO₂ (started beside Si19)", "HSE06": 1.67, "HISS": 1.72, "r²SCAN": 1.56}, {"member": "8.5 Å into the Si₀.₅Ge₀.₅ from interface 1, strained Si₀.₅Ge₀.₅(001) under SiO₂ (started beside Si51)", "HSE06": 1.9, "HISS": 2.0, "r²SCAN": 1.78}], "agreement": {"margin": 0.05, "all methods": {"on_each_member's_sign": {"agree": 7, "disagree": 0}, "on_each_pair's_order": {"agree": 20, "disagree": 0, "too_close_to_tell": 1}}, "HISS against HSE06": {"on_each_member's_sign": {"agree": 7, "disagree": 0}, "on_each_pair's_order": {"agree": 20, "disagree": 0, "too_close_to_tell": 1}, "mean_difference": 0.0171, "mean_absolute_difference_as_percent_of_the_mean_size": 3.6, "mean_absolute_difference_in_changes_between_members_as_percent_of_their_mean_size": 13.8}, "r²SCAN against HSE06": {"on_each_member's_sign": {"agree": 7, "disagree": 0}, "on_each_pair's_order": {"agree": 20, "disagree": 0, "too_close_to_tell": 1}, "mean_difference": -0.121, "mean_absolute_difference_as_percent_of_the_mean_size": 8.0, "mean_absolute_difference_in_changes_between_members_as_percent_of_their_mean_size": 10.3}}}, {"quantity": "the level 0/−1, in eV over the valence edge of Si₀.₅Ge₀.₅", "methods_and_checks": ["Plane-wave PAW DFT, with waves that fade out about a cutoff of 510 eV and end at 561, the one k-point (¼, ¼, ¼) and 0.01 eV of Gaussian smearing. The meta-GGA r²SCAN and the screened hybrid HSE06 each relaxed all the atoms, at a fixed lattice. Each cell is a periodic stack of 200 to 350 atoms or so, and a charge's images are corrected for in a model of layered dielectrics. Each charge has the lowest form that a search found near that site with the charge kept at the defect. Where a level lies outside the stack's gap, one of its charges is only metastable, and may lie several eV over a form that gives its carrier to the bands. A layer's band edges are calculated apart, in the same functional on a k-mesh, and lined up by the potential at its inner atoms. They are the bulk material's, and lack a thin layer's confinement, though a monolayer's are those of the lone sheet. A crystal's have r²SCAN's shift from spin–orbit coupling, which nothing else has, and a glass's lie in the tails of its bands. Against 10 measured levels of dangling bonds at Si and SiC under SiO₂, HSE06 was 0.58 eV off on average (28% of the gap). That failed our check, as it did no better between like cases than predicting no change. On Si its +1/0 levels were on average 0.31 eV too low (28%), and its 0/−1 levels 0.13 eV too high (12%). On SiC those of a C adatom over a second-layer C, which may not be the measured centre, were 2.01 eV too high (62%). Against 46 measured levels of main-group defects in bulk crystals, placed in the middle of such stacks' channels, HSE06 gave a value for 43, and was 0.13 eV off on average (7% of the gap). That missed our marks, but beat predicting no change between like cases. Against 24 measured levels of transition metals placed likewise, HSE06 was 0.18 eV off on average (13% of the gap). That passed our check. Against 9 measured levels in insulators, which are less surely assigned, HSE06 gave a value for 7, and was 0.54 eV off on average (8% of the insulator's calculated gap), mostly too low. That missed our marks, but beat predicting no change between like cases. Against 36 measured valence offsets at insulators, HSE06 was 0.73 eV off on average (36% of their size), mostly too low. That missed our marks, but beat predicting no change between like cases. HSE06's isotropic hyperfine couplings were a median of 22% from 9 measured ones. That missed our marks, but beat predicting no change between like cases. On SiO₂ on strained Si₀.₅Ge₀.₅(001): The disorder of so small a cell leaves a built-in field of about 0.5 V/nm in the film, in HSE06, which shifts its levels with depth."], "members": [{"member": "in charge 0, 5.4 Å into the amorphous SiO₂ from interface 1, strained Si₀.₅Ge₀.₅(001) under SiO₂; in charge −1, 5.1 Å into the amorphous SiO₂ from interface 2, strained Si₀.₅Ge₀.₅(001) under SiO₂ (started beside O182)", "note": "In HSE06 these two charges are never the lowest together. Its own record counts from the other face of Si₀.₅Ge₀.₅, whose edge differs by +0.06 eV in HSE06.", "HSE06": -0.03, "HISS": 0.23, "TASK": -0.11}, {"member": "in charge 0, 2.9 Å into the amorphous SiO₂ from interface 2, strained Si₀.₅Ge₀.₅(001) under SiO₂; in charge −1, 3.3 Å into the amorphous SiO₂ from interface 2, strained Si₀.₅Ge₀.₅(001) under SiO₂ (started beside O189)", "note": "In HSE06 these atoms have left their sites in the clean stack, by up to 2.1 Å: in charge 0 and −1, O154. The energies and levels of such a charge include that rearrangement. In charge +1 the atoms ended in different forms in HSE06 and r²SCAN, so part of their difference is one of structure. In HSE06's charge 0 and −1 the defect's rebonding has left Si1 short of a bond, about 5 Å away and 0.9 Å into the Si₀.₅Ge₀.₅ from interface 2, strained Si₀.₅Ge₀.₅(001) under SiO₂. In charge 0 an unpaired electron is centred there. A carrier on such an atom counts as staying at the defect, but the place given doesn't follow it there.", "HSE06": 0.51, "HISS": 0.85, "TASK": 0.42, "r²SCAN": 0.34}, {"member": "in charge 0, 1.1 Å into the amorphous SiO₂ from interface 2, strained Si₀.₅Ge₀.₅(001) under SiO₂; in charge −1, 0.8 Å into the amorphous SiO₂ from interface 2, strained Si₀.₅Ge₀.₅(001) under SiO₂ (started beside O205)", "note": "In charge +1 the atoms ended in different forms in HSE06 and r²SCAN, so part of their difference is one of structure. In HSE06's charge 0 the defect's rebonding has left Ge11 short of a bond, about 5 Å away and 2.0 Å into the Si₀.₅Ge₀.₅ from interface 2, strained Si₀.₅Ge₀.₅(001) under SiO₂. In charge 0 an unpaired electron is centred there. A carrier on such an atom counts as staying at the defect, but the place given and the model of the images don't follow it there. ", "HSE06": 0.3, "HISS": 0.54, "TASK": 0.14, "r²SCAN": 0.14}, {"member": "in charge 0, 1.1 Å into the amorphous SiO₂ from interface 2, strained Si₀.₅Ge₀.₅(001) under SiO₂; in charge −1, 0.5 Å into the Si₀.₅Ge₀.₅ from interface 2, strained Si₀.₅Ge₀.₅(001) under SiO₂ (started beside Si3)", "note": "In HSE06's charge 0 the defect's rebonding has left Ge11 short of a bond, about 5 Å away and 2.0 Å into the Si₀.₅Ge₀.₅ from interface 2, strained Si₀.₅Ge₀.₅(001) under SiO₂. In charge 0 an unpaired electron is centred there. In HSE06's charge −1 the defect's rebonding has left Ge20 short of a bond, about 4 Å away and 3.2 Å into the Si₀.₅Ge₀.₅ from interface 2, strained Si₀.₅Ge₀.₅(001) under SiO₂. A carrier on such an atom counts as staying at the defect, but the place given and the model of the images don't follow it there. ", "HSE06": 0.27, "TASK": 0.15, "r²SCAN": 0.13}, {"member": "in charge 0, 0.4 Å into the amorphous SiO₂ from interface 2, strained Si₀.₅Ge₀.₅(001) under SiO₂; in charge −1, 0.1 Å into the amorphous SiO₂ from interface 2, strained Si₀.₅Ge₀.₅(001) under SiO₂ (started beside O160)", "note": "In HSE06 these atoms have left their sites in the clean stack, by up to 1.8 Å: in charge +1, O185. The energies and levels of such a charge include that rearrangement. In HSE06's charge 0 the defect's rebonding has left Ge15 short of a bond, about 4 Å away and 2.0 Å into the Si₀.₅Ge₀.₅ from interface 2, strained Si₀.₅Ge₀.₅(001) under SiO₂. In charge 0 an unpaired electron is centred there. A carrier on such an atom counts as staying at the defect, but the place given and the model of the images don't follow it there. "}, {"member": "in charge 0, 4.0 Å into the Si₀.₅Ge₀.₅ from interface 2, strained Si₀.₅Ge₀.₅(001) under SiO₂; in charge −1, 3.5 Å into the Si₀.₅Ge₀.₅ from interface 2, strained Si₀.₅Ge₀.₅(001) under SiO₂ (started beside Si19)", "note": "In HSE06 these two charges are never the lowest together.", "HSE06": 0.11, "HISS": 0.4, "TASK": 0.1, "r²SCAN": -0.02}, {"member": "in charge 0, 8.5 Å into the Si₀.₅Ge₀.₅ from interface 1, strained Si₀.₅Ge₀.₅(001) under SiO₂; in charge −1, 9.1 Å into the Si₀.₅Ge₀.₅ from interface 1, strained Si₀.₅Ge₀.₅(001) under SiO₂ (started beside Si51)", "note": "In HSE06 these two charges are never the lowest together.", "HSE06": -0.09, "HISS": 0.16, "TASK": -0.14, "r²SCAN": -0.2}]}, {"quantity": "the level +1/0, in eV over the valence edge of Si₀.₅Ge₀.₅", "methods_and_checks": ["Plane-wave PAW DFT, with waves that fade out about a cutoff of 510 eV and end at 561, the one k-point (¼, ¼, ¼) and 0.01 eV of Gaussian smearing. The meta-GGA r²SCAN and the screened hybrid HSE06 each relaxed all the atoms, at a fixed lattice. Each cell is a periodic stack of 200 to 350 atoms or so, and a charge's images are corrected for in a model of layered dielectrics. Each charge has the lowest form that a search found near that site with the charge kept at the defect. Where a level lies outside the stack's gap, one of its charges is only metastable, and may lie several eV over a form that gives its carrier to the bands. A layer's band edges are calculated apart, in the same functional on a k-mesh, and lined up by the potential at its inner atoms. They are the bulk material's, and lack a thin layer's confinement, though a monolayer's are those of the lone sheet. A crystal's have r²SCAN's shift from spin–orbit coupling, which nothing else has, and a glass's lie in the tails of its bands. Against 10 measured levels of dangling bonds at Si and SiC under SiO₂, HSE06 was 0.58 eV off on average (28% of the gap). That failed our check, as it did no better between like cases than predicting no change. On Si its +1/0 levels were on average 0.31 eV too low (28%), and its 0/−1 levels 0.13 eV too high (12%). On SiC those of a C adatom over a second-layer C, which may not be the measured centre, were 2.01 eV too high (62%). Against 46 measured levels of main-group defects in bulk crystals, placed in the middle of such stacks' channels, HSE06 gave a value for 43, and was 0.13 eV off on average (7% of the gap). That missed our marks, but beat predicting no change between like cases. Against 24 measured levels of transition metals placed likewise, HSE06 was 0.18 eV off on average (13% of the gap). That passed our check. Against 9 measured levels in insulators, which are less surely assigned, HSE06 gave a value for 7, and was 0.54 eV off on average (8% of the insulator's calculated gap), mostly too low. That missed our marks, but beat predicting no change between like cases. Against 36 measured valence offsets at insulators, HSE06 was 0.73 eV off on average (36% of their size), mostly too low. That missed our marks, but beat predicting no change between like cases. HSE06's isotropic hyperfine couplings were a median of 22% from 9 measured ones. That missed our marks, but beat predicting no change between like cases. On SiO₂ on strained Si₀.₅Ge₀.₅(001): The disorder of so small a cell leaves a built-in field of about 0.5 V/nm in the film, in HSE06, which shifts its levels with depth."], "members": [{"member": "in charge +1, 4.2 Å into the amorphous SiO₂ from interface 2, strained Si₀.₅Ge₀.₅(001) under SiO₂; in charge 0, 5.4 Å into the amorphous SiO₂ from interface 1, strained Si₀.₅Ge₀.₅(001) under SiO₂ (started beside O182)", "note": "In HSE06 these two charges are never the lowest together. Its own record counts from the other face of Si₀.₅Ge₀.₅, whose edge differs by +0.06 eV in HSE06.", "HSE06": 1.02, "HISS": 1.12, "TASK": 0.33, "r²SCAN": 0.69}, {"member": "in charge +1, 1.4 Å into the amorphous SiO₂ from interface 2, strained Si₀.₅Ge₀.₅(001) under SiO₂; in charge 0, 2.9 Å into the amorphous SiO₂ from interface 2, strained Si₀.₅Ge₀.₅(001) under SiO₂ (started beside O189)", "note": "In HSE06 these atoms have left their sites in the clean stack, by up to 2.1 Å: in charge 0 and −1, O154. The energies and levels of such a charge include that rearrangement. In charge +1 the atoms ended in different forms in HSE06 and r²SCAN, so part of their difference is one of structure. In HSE06's charge 0 and −1 the defect's rebonding has left Si1 short of a bond, about 5 Å away and 0.9 Å into the Si₀.₅Ge₀.₅ from interface 2, strained Si₀.₅Ge₀.₅(001) under SiO₂. In charge 0 an unpaired electron is centred there. A carrier on such an atom counts as staying at the defect, but the place given doesn't follow it there.", "HSE06": 0.0, "HISS": 0.01, "TASK": -0.61, "r²SCAN": -0.31}, {"member": "in charge +1, 1.9 Å into the amorphous SiO₂ from interface 2, strained Si₀.₅Ge₀.₅(001) under SiO₂; in charge 0, 0.4 Å into the amorphous SiO₂ from interface 2, strained Si₀.₅Ge₀.₅(001) under SiO₂ (started beside O160)", "note": "In HSE06 these atoms have left their sites in the clean stack, by up to 1.8 Å: in charge +1, O185. The energies and levels of such a charge include that rearrangement. In HSE06's charge 0 the defect's rebonding has left Ge15 short of a bond, about 4 Å away and 2.0 Å into the Si₀.₅Ge₀.₅ from interface 2, strained Si₀.₅Ge₀.₅(001) under SiO₂. In charge 0 an unpaired electron is centred there. A carrier on such an atom counts as staying at the defect, but the place given and the model of the images don't follow it there. ", "TASK": 0.01, "r²SCAN": -0.04}, {"member": "in charge +1, 1.1 Å into the amorphous SiO₂ from interface 2, strained Si₀.₅Ge₀.₅(001) under SiO₂; in charge 0, 1.1 Å into the amorphous SiO₂ from interface 2, strained Si₀.₅Ge₀.₅(001) under SiO₂ (started beside O205)", "note": "In charge +1 the atoms ended in different forms in HSE06 and r²SCAN, so part of their difference is one of structure. In HSE06's charge 0 the defect's rebonding has left Ge11 short of a bond, about 5 Å away and 2.0 Å into the Si₀.₅Ge₀.₅ from interface 2, strained Si₀.₅Ge₀.₅(001) under SiO₂. In charge 0 an unpaired electron is centred there. A carrier on such an atom counts as staying at the defect, but the place given and the model of the images don't follow it there. ", "HSE06": 0.21, "HISS": 0.33, "TASK": -0.46, "r²SCAN": -0.16}, {"member": "in charge +1, 1.1 Å into the Si₀.₅Ge₀.₅ from interface 2, strained Si₀.₅Ge₀.₅(001) under SiO₂; in charge 0, 1.1 Å into the amorphous SiO₂ from interface 2, strained Si₀.₅Ge₀.₅(001) under SiO₂ (started beside Si3)", "note": "In HSE06's charge 0 the defect's rebonding has left Ge11 short of a bond, about 5 Å away and 2.0 Å into the Si₀.₅Ge₀.₅ from interface 2, strained Si₀.₅Ge₀.₅(001) under SiO₂. In charge 0 an unpaired electron is centred there. In HSE06's charge −1 the defect's rebonding has left Ge20 short of a bond, about 4 Å away and 3.2 Å into the Si₀.₅Ge₀.₅ from interface 2, strained Si₀.₅Ge₀.₅(001) under SiO₂. A carrier on such an atom counts as staying at the defect, but the place given and the model of the images don't follow it there. ", "HSE06": 0.17, "HISS": 0.35, "TASK": -0.06, "r²SCAN": -0.14}, {"member": "in charge +1, 1.4 Å into the Si₀.₅Ge₀.₅ from interface 2, strained Si₀.₅Ge₀.₅(001) under SiO₂; in charge 0, 4.0 Å into the Si₀.₅Ge₀.₅ from interface 2, strained Si₀.₅Ge₀.₅(001) under SiO₂ (started beside Si19)", "note": "In HSE06 these two charges are never the lowest together.", "HSE06": 0.59, "HISS": 0.8, "TASK": 0.4, "r²SCAN": 0.33}, {"member": "in charge +1, 8.7 Å into the Si₀.₅Ge₀.₅ from interface 1, strained Si₀.₅Ge₀.₅(001) under SiO₂; in charge 0, 8.5 Å into the Si₀.₅Ge₀.₅ from interface 1, strained Si₀.₅Ge₀.₅(001) under SiO₂ (started beside Si51)", "note": "In HSE06 these two charges are never the lowest together.", "HSE06": 0.56, "HISS": 0.8, "TASK": 0.38, "r²SCAN": 0.3}]}, {"quantity": "the formation energy of charge −1, in eV, with atoms exchanged with their elements and the Fermi level at the valence edge of Si₀.₅Ge₀.₅", "methods_and_checks": ["Plane-wave PAW DFT, with waves that fade out about a cutoff of 510 eV and end at 561, the one k-point (¼, ¼, ¼) and 0.01 eV of Gaussian smearing. The meta-GGA r²SCAN and the screened hybrid HSE06 each relaxed all the atoms, at a fixed lattice. Each cell is a periodic stack of 200 to 350 atoms or so, and a charge's images are corrected for in a model of layered dielectrics. Each charge has the lowest form that a search found near that site with the charge kept at the defect. Where a level lies outside the stack's gap, one of its charges is only metastable, and may lie several eV over a form that gives its carrier to the bands. A layer's band edges are calculated apart, in the same functional on a k-mesh, and lined up by the potential at its inner atoms. They are the bulk material's, and lack a thin layer's confinement, though a monolayer's are those of the lone sheet. A crystal's have r²SCAN's shift from spin–orbit coupling, which nothing else has, and a glass's lie in the tails of its bands. Against 10 measured levels of dangling bonds at Si and SiC under SiO₂, HSE06 was 0.58 eV off on average (28% of the gap). That failed our check, as it did no better between like cases than predicting no change. On Si its +1/0 levels were on average 0.31 eV too low (28%), and its 0/−1 levels 0.13 eV too high (12%). On SiC those of a C adatom over a second-layer C, which may not be the measured centre, were 2.01 eV too high (62%). Against 46 measured levels of main-group defects in bulk crystals, placed in the middle of such stacks' channels, HSE06 gave a value for 43, and was 0.13 eV off on average (7% of the gap). That missed our marks, but beat predicting no change between like cases. Against 24 measured levels of transition metals placed likewise, HSE06 was 0.18 eV off on average (13% of the gap). That passed our check. Against 9 measured levels in insulators, which are less surely assigned, HSE06 gave a value for 7, and was 0.54 eV off on average (8% of the insulator's calculated gap), mostly too low. That missed our marks, but beat predicting no change between like cases. Against 36 measured valence offsets at insulators, HSE06 was 0.73 eV off on average (36% of their size), mostly too low. That missed our marks, but beat predicting no change between like cases. HSE06's isotropic hyperfine couplings were a median of 22% from 9 measured ones. That missed our marks, but beat predicting no change between like cases. On SiO₂ on strained Si₀.₅Ge₀.₅(001): The disorder of so small a cell leaves a built-in field of about 0.5 V/nm in the film, in HSE06, which shifts its levels with depth."], "members": [{"member": "5.1 Å into the amorphous SiO₂ from interface 2, strained Si₀.₅Ge₀.₅(001) under SiO₂ (started beside O182)", "note": "Its own record counts from the other face of Si₀.₅Ge₀.₅, whose edge differs by +0.06 eV in HSE06.", "HSE06": 2.26, "HISS": 2.51, "r²SCAN": 1.96}, {"member": "3.3 Å into the amorphous SiO₂ from interface 2, strained Si₀.₅Ge₀.₅(001) under SiO₂ (started beside O189)", "note": "In HSE06 these atoms have left their sites in the clean stack, by up to 2.1 Å: in charge 0 and −1, O154. The energies and levels of such a charge include that rearrangement. In charge +1 the atoms ended in different forms in HSE06 and r²SCAN, so part of their difference is one of structure. In HSE06's charge 0 and −1 the defect's rebonding has left Si1 short of a bond, about 5 Å away and 0.9 Å into the Si₀.₅Ge₀.₅ from interface 2, strained Si₀.₅Ge₀.₅(001) under SiO₂. In charge 0 an unpaired electron is centred there. A carrier on such an atom counts as staying at the defect, but the place given doesn't follow it there.", "HSE06": 1.54, "HISS": 1.76, "r²SCAN": 1.28}, {"member": "0.8 Å into the amorphous SiO₂ from interface 2, strained Si₀.₅Ge₀.₅(001) under SiO₂ (started beside O205)", "note": "In charge +1 the atoms ended in different forms in HSE06 and r²SCAN, so part of their difference is one of structure. In HSE06's charge 0 the defect's rebonding has left Ge11 short of a bond, about 5 Å away and 2.0 Å into the Si₀.₅Ge₀.₅ from interface 2, strained Si₀.₅Ge₀.₅(001) under SiO₂. In charge 0 an unpaired electron is centred there. A carrier on such an atom counts as staying at the defect, but the place given and the model of the images don't follow it there. ", "HSE06": 1.47, "HISS": 1.73, "r²SCAN": 1.14}, {"member": "0.1 Å into the amorphous SiO₂ from interface 2, strained Si₀.₅Ge₀.₅(001) under SiO₂ (started beside O160)", "note": "In HSE06 these atoms have left their sites in the clean stack, by up to 1.8 Å: in charge +1, O185. The energies and levels of such a charge include that rearrangement. In HSE06's charge 0 the defect's rebonding has left Ge15 short of a bond, about 4 Å away and 2.0 Å into the Si₀.₅Ge₀.₅ from interface 2, strained Si₀.₅Ge₀.₅(001) under SiO₂. In charge 0 an unpaired electron is centred there. A carrier on such an atom counts as staying at the defect, but the place given and the model of the images don't follow it there. ", "HSE06": 1.75, "HISS": 2.0, "r²SCAN": 1.44}, {"member": "0.5 Å into the Si₀.₅Ge₀.₅ from interface 2, strained Si₀.₅Ge₀.₅(001) under SiO₂ (started beside Si3)", "note": "In HSE06's charge 0 the defect's rebonding has left Ge11 short of a bond, about 5 Å away and 2.0 Å into the Si₀.₅Ge₀.₅ from interface 2, strained Si₀.₅Ge₀.₅(001) under SiO₂. In charge 0 an unpaired electron is centred there. In HSE06's charge −1 the defect's rebonding has left Ge20 short of a bond, about 4 Å away and 3.2 Å into the Si₀.₅Ge₀.₅ from interface 2, strained Si₀.₅Ge₀.₅(001) under SiO₂. A carrier on such an atom counts as staying at the defect, but the place given and the model of the images don't follow it there. ", "HSE06": 1.44, "HISS": 1.72, "r²SCAN": 1.13}, {"member": "3.5 Å into the Si₀.₅Ge₀.₅ from interface 2, strained Si₀.₅Ge₀.₅(001) under SiO₂ (started beside Si19)", "HSE06": 1.78, "HISS": 2.13, "r²SCAN": 1.55}, {"member": "9.1 Å into the Si₀.₅Ge₀.₅ from interface 1, strained Si₀.₅Ge₀.₅(001) under SiO₂ (started beside Si51)", "HSE06": 1.81, "HISS": 2.16, "r²SCAN": 1.58}], "agreement": {"margin": 0.05, "all methods": {"on_each_member's_sign": {"agree": 7, "disagree": 0}, "on_each_pair's_order": {"agree": 16, "disagree": 0, "too_close_to_tell": 5}}, "HISS against HSE06": {"on_each_member's_sign": {"agree": 7, "disagree": 0}, "on_each_pair's_order": {"agree": 16, "disagree": 0, "too_close_to_tell": 5}, "mean_absolute_difference_as_percent_of_the_mean_size": 16.3, "mean_absolute_difference_in_changes_between_members_as_percent_of_their_mean_size": 18.3}, "r²SCAN against HSE06": {"on_each_member's_sign": {"agree": 7, "disagree": 0}, "on_each_pair's_order": {"agree": 18, "disagree": 0, "too_close_to_tell": 3}, "mean_difference": -0.281, "mean_absolute_difference_as_percent_of_the_mean_size": 16.3, "mean_absolute_difference_in_changes_between_members_as_percent_of_their_mean_size": 15.1}}}, {"quantity": "the level +1/−1, in eV over the valence edge of Si₀.₅Ge₀.₅", "methods_and_checks": ["Plane-wave PAW DFT, with waves that fade out about a cutoff of 510 eV and end at 561, the one k-point (¼, ¼, ¼) and 0.01 eV of Gaussian smearing. The meta-GGA r²SCAN and the screened hybrid HSE06 each relaxed all the atoms, at a fixed lattice. Each cell is a periodic stack of 200 to 350 atoms or so, and a charge's images are corrected for in a model of layered dielectrics. Each charge has the lowest form that a search found near that site with the charge kept at the defect. Where a level lies outside the stack's gap, one of its charges is only metastable, and may lie several eV over a form that gives its carrier to the bands. A layer's band edges are calculated apart, in the same functional on a k-mesh, and lined up by the potential at its inner atoms. They are the bulk material's, and lack a thin layer's confinement, though a monolayer's are those of the lone sheet. A crystal's have r²SCAN's shift from spin–orbit coupling, which nothing else has, and a glass's lie in the tails of its bands. Against 10 measured levels of dangling bonds at Si and SiC under SiO₂, HSE06 was 0.58 eV off on average (28% of the gap). That failed our check, as it did no better between like cases than predicting no change. On Si its +1/0 levels were on average 0.31 eV too low (28%), and its 0/−1 levels 0.13 eV too high (12%). On SiC those of a C adatom over a second-layer C, which may not be the measured centre, were 2.01 eV too high (62%). Against 46 measured levels of main-group defects in bulk crystals, placed in the middle of such stacks' channels, HSE06 gave a value for 43, and was 0.13 eV off on average (7% of the gap). That missed our marks, but beat predicting no change between like cases. Against 24 measured levels of transition metals placed likewise, HSE06 was 0.18 eV off on average (13% of the gap). That passed our check. Against 9 measured levels in insulators, which are less surely assigned, HSE06 gave a value for 7, and was 0.54 eV off on average (8% of the insulator's calculated gap), mostly too low. That missed our marks, but beat predicting no change between like cases. Against 36 measured valence offsets at insulators, HSE06 was 0.73 eV off on average (36% of their size), mostly too low. That missed our marks, but beat predicting no change between like cases. HSE06's isotropic hyperfine couplings were a median of 22% from 9 measured ones. That missed our marks, but beat predicting no change between like cases. On SiO₂ on strained Si₀.₅Ge₀.₅(001): The disorder of so small a cell leaves a built-in field of about 0.5 V/nm in the film, in HSE06, which shifts its levels with depth."], "members": [{"member": "in charge +1, 4.2 Å into the amorphous SiO₂ from interface 2, strained Si₀.₅Ge₀.₅(001) under SiO₂; in charge −1, 5.1 Å into the amorphous SiO₂ from interface 2, strained Si₀.₅Ge₀.₅(001) under SiO₂ (started beside O182)", "note": "Its own record counts from the other face of Si₀.₅Ge₀.₅, whose edge differs by +0.06 eV in HSE06.", "HSE06": 0.5, "HISS": 0.68, "TASK": 0.11, "r²SCAN": 0.2}, {"member": "in charge +1, 1.4 Å into the Si₀.₅Ge₀.₅ from interface 2, strained Si₀.₅Ge₀.₅(001) under SiO₂; in charge −1, 3.5 Å into the Si₀.₅Ge₀.₅ from interface 2, strained Si₀.₅Ge₀.₅(001) under SiO₂ (started beside Si19)", "HSE06": 0.35, "HISS": 0.6, "TASK": 0.25, "r²SCAN": 0.16}, {"member": "in charge +1, 8.7 Å into the Si₀.₅Ge₀.₅ from interface 1, strained Si₀.₅Ge₀.₅(001) under SiO₂; in charge −1, 9.1 Å into the Si₀.₅Ge₀.₅ from interface 1, strained Si₀.₅Ge₀.₅(001) under SiO₂ (started beside Si51)", "HSE06": 0.23, "HISS": 0.48, "TASK": 0.12, "r²SCAN": 0.05}], "agreement": {"margin": 0.05, "HISS against HSE06": {"on_each_member's_sign": {"agree": 3, "disagree": 0}, "on_each_pair's_order": {"agree": 3, "disagree": 0}, "mean_difference": 0.227, "mean_absolute_difference_as_percent_of_the_mean_size": 63.0, "mean_absolute_difference_in_changes_between_members_as_percent_of_their_mean_size": 25.9}, "TASK against HSE06": {"on_each_member's_sign": {"agree": 3, "disagree": 0}, "on_each_pair's_order": {"agree": 1, "disagree": 1, "too_close_to_tell": 1}, "mean_difference": -0.2, "mean_absolute_difference_as_percent_of_the_mean_size": 55.6, "mean_absolute_difference_in_changes_between_members_as_percent_of_their_mean_size": 107.4}, "r²SCAN against HSE06": {"on_each_member's_sign": {"agree": 2, "disagree": 0, "too_close_to_tell": 1}, "on_each_pair's_order": {"agree": 2, "disagree": 0, "too_close_to_tell": 1}, "mean_difference": -0.223, "mean_absolute_difference_as_percent_of_the_mean_size": 62.0, "mean_absolute_difference_in_changes_between_members_as_percent_of_their_mean_size": 44.4}}}, {"quantity": "the formation energy of charge +1, in eV, with atoms exchanged with their elements and the Fermi level at the valence edge of Si₀.₅Ge₀.₅", "methods_and_checks": ["Plane-wave PAW DFT, with waves that fade out about a cutoff of 510 eV and end at 561, the one k-point (¼, ¼, ¼) and 0.01 eV of Gaussian smearing. The meta-GGA r²SCAN and the screened hybrid HSE06 each relaxed all the atoms, at a fixed lattice. Each cell is a periodic stack of 200 to 350 atoms or so, and a charge's images are corrected for in a model of layered dielectrics. Each charge has the lowest form that a search found near that site with the charge kept at the defect. Where a level lies outside the stack's gap, one of its charges is only metastable, and may lie several eV over a form that gives its carrier to the bands. A layer's band edges are calculated apart, in the same functional on a k-mesh, and lined up by the potential at its inner atoms. They are the bulk material's, and lack a thin layer's confinement, though a monolayer's are those of the lone sheet. A crystal's have r²SCAN's shift from spin–orbit coupling, which nothing else has, and a glass's lie in the tails of its bands. Against 10 measured levels of dangling bonds at Si and SiC under SiO₂, HSE06 was 0.58 eV off on average (28% of the gap). That failed our check, as it did no better between like cases than predicting no change. On Si its +1/0 levels were on average 0.31 eV too low (28%), and its 0/−1 levels 0.13 eV too high (12%). On SiC those of a C adatom over a second-layer C, which may not be the measured centre, were 2.01 eV too high (62%). Against 46 measured levels of main-group defects in bulk crystals, placed in the middle of such stacks' channels, HSE06 gave a value for 43, and was 0.13 eV off on average (7% of the gap). That missed our marks, but beat predicting no change between like cases. Against 24 measured levels of transition metals placed likewise, HSE06 was 0.18 eV off on average (13% of the gap). That passed our check. Against 9 measured levels in insulators, which are less surely assigned, HSE06 gave a value for 7, and was 0.54 eV off on average (8% of the insulator's calculated gap), mostly too low. That missed our marks, but beat predicting no change between like cases. Against 36 measured valence offsets at insulators, HSE06 was 0.73 eV off on average (36% of their size), mostly too low. That missed our marks, but beat predicting no change between like cases. HSE06's isotropic hyperfine couplings were a median of 22% from 9 measured ones. That missed our marks, but beat predicting no change between like cases. On SiO₂ on strained Si₀.₅Ge₀.₅(001): The disorder of so small a cell leaves a built-in field of about 0.5 V/nm in the film, in HSE06, which shifts its levels with depth."], "members": [{"member": "4.2 Å into the amorphous SiO₂ from interface 2, strained Si₀.₅Ge₀.₅(001) under SiO₂ (started beside O182)", "note": "Its own record counts from the other face of Si₀.₅Ge₀.₅, whose edge differs by +0.06 eV in HSE06.", "HSE06": 1.27, "HISS": 1.15, "r²SCAN": 1.56}, {"member": "1.9 Å into the amorphous SiO₂ from interface 2, strained Si₀.₅Ge₀.₅(001) under SiO₂ (started beside O160)", "note": "In HSE06 these atoms have left their sites in the clean stack, by up to 1.8 Å: in charge +1, O185. The energies and levels of such a charge include that rearrangement. In HSE06's charge 0 the defect's rebonding has left Ge15 short of a bond, about 4 Å away and 2.0 Å into the Si₀.₅Ge₀.₅ from interface 2, strained Si₀.₅Ge₀.₅(001) under SiO₂. In charge 0 an unpaired electron is centred there. A carrier on such an atom counts as staying at the defect, but the place given and the model of the images don't follow it there. ", "HSE06": 1.05, "HISS": 0.93, "r²SCAN": 1.23}, {"member": "1.4 Å into the amorphous SiO₂ from interface 2, strained Si₀.₅Ge₀.₅(001) under SiO₂ (started beside O189)", "note": "In HSE06 these atoms have left their sites in the clean stack, by up to 2.1 Å: in charge 0 and −1, O154. The energies and levels of such a charge include that rearrangement. In charge +1 the atoms ended in different forms in HSE06 and r²SCAN, so part of their difference is one of structure. In HSE06's charge 0 and −1 the defect's rebonding has left Si1 short of a bond, about 5 Å away and 0.9 Å into the Si₀.₅Ge₀.₅ from interface 2, strained Si₀.₅Ge₀.₅(001) under SiO₂. In charge 0 an unpaired electron is centred there. A carrier on such an atom counts as staying at the defect, but the place given doesn't follow it there.", "HSE06": 1.02, "HISS": 0.9, "r²SCAN": 1.25}, {"member": "1.1 Å into the amorphous SiO₂ from interface 2, strained Si₀.₅Ge₀.₅(001) under SiO₂ (started beside O205)", "note": "In charge +1 the atoms ended in different forms in HSE06 and r²SCAN, so part of their difference is one of structure. In HSE06's charge 0 the defect's rebonding has left Ge11 short of a bond, about 5 Å away and 2.0 Å into the Si₀.₅Ge₀.₅ from interface 2, strained Si₀.₅Ge₀.₅(001) under SiO₂. In charge 0 an unpaired electron is centred there. A carrier on such an atom counts as staying at the defect, but the place given and the model of the images don't follow it there. ", "HSE06": 0.96, "HISS": 0.87, "r²SCAN": 1.16}, {"member": "1.1 Å into the Si₀.₅Ge₀.₅ from interface 2, strained Si₀.₅Ge₀.₅(001) under SiO₂ (started beside Si3)", "note": "In HSE06's charge 0 the defect's rebonding has left Ge11 short of a bond, about 5 Å away and 2.0 Å into the Si₀.₅Ge₀.₅ from interface 2, strained Si₀.₅Ge₀.₅(001) under SiO₂. In charge 0 an unpaired electron is centred there. In HSE06's charge −1 the defect's rebonding has left Ge20 short of a bond, about 4 Å away and 3.2 Å into the Si₀.₅Ge₀.₅ from interface 2, strained Si₀.₅Ge₀.₅(001) under SiO₂. A carrier on such an atom counts as staying at the defect, but the place given and the model of the images don't follow it there. ", "HSE06": 1.0, "HISS": 0.85, "r²SCAN": 1.14}, {"member": "1.4 Å into the Si₀.₅Ge₀.₅ from interface 2, strained Si₀.₅Ge₀.₅(001) under SiO₂ (started beside Si19)", "HSE06": 1.08, "HISS": 0.92, "r²SCAN": 1.23}, {"member": "8.7 Å into the Si₀.₅Ge₀.₅ from interface 1, strained Si₀.₅Ge₀.₅(001) under SiO₂ (started beside Si51)", "HSE06": 1.34, "HISS": 1.2, "r²SCAN": 1.49}], "agreement": {"margin": 0.05, "all methods": {"on_each_member's_sign": {"agree": 7, "disagree": 0}, "on_each_pair's_order": {"agree": 12, "disagree": 1, "too_close_to_tell": 8}}, "HISS against HSE06": {"on_each_member's_sign": {"agree": 7, "disagree": 0}, "on_each_pair's_order": {"agree": 12, "disagree": 0, "too_close_to_tell": 9}, "mean_difference": -0.129, "mean_absolute_difference_as_percent_of_the_mean_size": 11.7, "mean_absolute_difference_in_changes_between_members_as_percent_of_their_mean_size": 16.7}, "r²SCAN against HSE06": {"on_each_member's_sign": {"agree": 7, "disagree": 0}, "on_each_pair's_order": {"agree": 14, "disagree": 1, "too_close_to_tell": 6}, "mean_difference": 0.191, "mean_absolute_difference_as_percent_of_the_mean_size": 17.4, "mean_absolute_difference_in_changes_between_members_as_percent_of_their_mean_size": 37.9}}}]}